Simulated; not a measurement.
{"subject": "A step of wet etching: the Ge–Ge bond of GeH₂(GeH₃)–GeH₃, attacked in water by water, helped by H₃PO₄, with 3 further water molecules", "context": "The cluster is a free molecule that stands for one site of germanium, with no lattice to hold it. The etchant is met in hot phosphoric acid. Clusters and etchants are crossed systematically, so this needn't be a workable etch, and one step's rate isn't a film's etch rate.", "cluster_smiles": "[GeH3][GeH2:1][GeH3:2]", "etchant_smiles": "[OH2:3].OP(O)(O)=O", "numbered_atoms": "1 is the centre, 2 leaves it, and 3 or an atom like it attacks. Protons on N, O, S and halogens are free to move, so the names are of the starting forms.", "total_charge": 0, "method": {"search": "A learned potential (OrbMol-v2), with a correction for the solvent that we fitted to DFT, searched at random for the complexes, intermediates and saddles, with protons passing directly or by way of the other molecules. It kept only paths on which the named etchant breaks the named bond, though a water may bind the centre too, and which leave the cluster's other bonds whole. So an attack by another of the molecules, on another bond or on a capping group may be faster. Most of that search ran on a quicker network that we taught to copy the potential, which then refined the lowest. All structures are closed shells, so no path by way of radicals, or of the solid's own electrons and holes, was searched.", "structures_and_vibrations": "B3LYP-D4 in PySCF, in a C-PCM continuum of water with SMD's radii (but at least 2 Å for metals), then converged the lowest candidates, followed each saddle downhill to both its ends by relaxations in short steps, and gave the vibrations, by differences of its forces. Its basis is def2-SVP on H to F, and def2-TZVP on heavier atoms without the main groups' f functions, with diffuse functions on N, chalcogens and halogens. Every structure, vibration and energy here is from DFT or beyond. ", "energies": "Final energies are single points by PySCF, in the def2-TZVPD basis with density fitting, in SMD's continuum of water at 25 °C, with SMD18's radii for Br and I and at least 2 Å for each metal. Elements past Kr have def2's scalar-relativistic core potentials, and there is no other relativity, no spin–orbit coupling and no counterpoise correction. The second continuum is C-PCM, with 1.2 times the van der Waals radii (1.32 Å for H, and at least 2.4 Å for metals) and no surface tensions. The values in a vacuum are on the same structures. There most ions with two or more negative charges don't bind their last electrons, which only the basis holds in. CCSD(T) is a composite estimate of its basis limit in a vacuum, with ωB97M-V's solvation energy added: Hartree–Fock in quadruple zeta, MP2's correlation extrapolated from triple and quadruple zeta (both by PySCF), and Psi4's DLPNO-CCSD(T) less its local MP2 in triple zeta, with its normal cut-offs, but for a tight one on pairs and looser ones on triples. The bases are jun-cc-pV(n+d)Z for H, B to F and Al to Cl, cc-pwCVnZ for the d block, and aug-cc-pwCVnZ less its highest diffuse shell for the heavier p block, with core potentials from Cu on. The d block's outer cores and the heavier p block's d shells are correlated, and other cores are frozen. On 14 small reactions of ours, the local approximation was 0.014 eV (0.6% of their mean size) from canonical CCSD(T) on average, and at most 0.04 eV (3%), and bound every complex a little too weakly.", "charges_and_bond_orders": "Charges, Wiberg's bond orders (both in intrinsic atomic orbitals) and frontier levels are ωB97M-V's in SMD. Atoms are numbered by their lines in that point's own structure, and angles are in degrees.", "free_energies": "A free energy adds to each method's energy the zero-point and thermal terms of a rigid rotor and harmonic oscillator, with Grimme's free-rotor entropy for soft modes, at 1 mol/L. Each state is the lowest arrangement that was found for it, with no symmetry number or entropy of conformers, so values are for one bond. Changes of conformer and of hydrogen bonds, the moves of protons away from an intermediate's centre or within the reactants' and products' complexes, and a metal's uptake of water are all taken to be fast.", "barriers_and_rates": "The barrier is the largest rise in free energy along the path, from the separate reactants, their complex, or any intermediate that is reached before that rise's top. B3LYP-D4, with estimated thermal terms, judges which minima off the path are so reached. But where such a minimum seemed deep enough to raise the barrier, and its way in lay within about 30 kJ/mol of that top, ωB97M-V at 25 °C settles it for all methods. Every method's barrier is along the path that is lowest by ωB97M-V, which needn't be its own lowest. Rates are Eyring's, with no tunnelling or recrossing. The continuum is that of pure water at 25 °C at every temperature, which is a rough stand-in for a hot or concentrated bath, and its own entropy is counted in the energy. Bringing molecules together costs a gas's entropy here, so a barrier from the separate reactants probably grows too fast with temperature, by roughly 15 kJ/mol in 100 K, and these rates give no reliable activation energy."}, "known_errors": "These calculations missed their check against measurements, in every method. On 31 measured rates of molecules in water, ωB97M-V's barriers are 13 kJ/mol (17%) off on average, which is over a hundredfold in rate. It orders 49 of 53 clearly different pairs of molecules' rates rightly, but its differences are about as far off as the measured ones are large. Against 19 etch rates of Si, Ge and their compounds, each taken as one site's barrier, it's 27 kJ/mol (30%) off, and orders only 16 of 21 clear pairs rightly, so it doesn't predict selectivities. Its 22 activation energies are 30 kJ/mol (51%) too low on average. No molecule tested an oxidation, fluoride's attack on Si, or any bond of Si or Ge but Si–O, and nothing tested HfO₂, ZrO₂, a low-k film or any III–V compound but AlN. For bonds of Ge, ωB97M-V rightly makes SiGe slower than Si in TMAH, but with a barrier 40 kJ/mol (46%) too high. That of Ge in H₂O₂ is 57 (83%) too high, which wrongly makes it slower than Si there, though it really etches far faster. Water's own path also runs in such a bath, so a barrier above water's doesn't mean that this etchant slows the step. In our own tests, three new searches in place of the one, with an earlier and less thorough way of following them up, moved 102 barriers by 4 kJ/mol (6%) on average, 13 of them by over 10, and by at most 26. Converging and vibrating the structures again in a triple-zeta basis on every atom moved 21 smaller cases' barriers by 1.2 kJ/mol (1.4%) on average, and by at most 4. The forces leave out the grid's response. Adding it, on a finer grid, moved 34 structures' free energies by 0.3 kJ/mol on average (0.4% of a typical barrier), and by at most 3.", "separate_reactants": {"about": "The zero of every level is the cluster alone at 1 mol/L, and the etchant together with its waters at 1 mol/L, each in the continuum.", "cluster": {"centre": "Ge2", "centre's_charge": 0.15, "centre's_neighbours": [{"atoms": "Ge2–Ge3", "group": "GeH₃, which leaves", "length_ang": 2.437, "bond_order": 0.99, "charge": 0.28}, {"atoms": "Ge2–Ge1", "group": "GeH₃", "length_ang": 2.437, "bond_order": 0.99, "charge": 0.28, "angle_from_the_leaving_atom": 111}, {"atoms": "Ge2–H7", "group": "H", "length_ang": 1.546, "bond_order": 0.97, "charge": -0.08, "angle_from_the_leaving_atom": 110}, {"atoms": "Ge2–H8", "group": "H", "length_ang": 1.546, "bond_order": 0.97, "charge": -0.08, "angle_from_the_leaving_atom": 110}], "highest_filled_eV": -9.348, "lowest_empty_eV": 1.337}, "etchant_with_its_waters": {"molecules": "H₃PO₄ + 4 H₂O", "highest_filled_eV": -11.133}}, "mechanism": "direct: no adduct of the new group was found to lie on the path", "lowest_path_found": [{"point": "the reactants' complex", "molecules": "H₃PO₄ + Ge₃H₈ + 4 H₂O", "free_energy_at_25_C_kJ_per_mol": {"ωB97M-V": 27.6, "PBE0-D3(BJ)": 23.2, "r²SCAN-D4": 25.3, "LC-ωPBE-D3(BJ)": 23.1, "ωB97M-V in C-PCM": 41.9}, "energy_without_thermal_terms_by_ωB97M-V_kJ_per_mol": -27.6, "centre": "Ge2", "centre's_charge": 0.14, "centre's_neighbours": [{"atoms": "Ge2–Ge3", "group": "GeH₃, which leaves", "length_ang": 2.435, "bond_order": 1.0, "charge": 0.27}, {"atoms": "Ge2–Ge1", "group": "GeH₃", "length_ang": 2.437, "bond_order": 0.99, "charge": 0.27, "angle_from_the_leaving_atom": 112}, {"atoms": "Ge2–H16", "group": "H", "length_ang": 1.548, "bond_order": 0.95, "charge": -0.09, "angle_from_the_leaving_atom": 110}, {"atoms": "Ge2–H17", "group": "H", "length_ang": 1.547, "bond_order": 0.97, "charge": -0.07, "angle_from_the_leaving_atom": 109}], "imaginary_modes_counted_as_real_per_cm": ["20i"]}, {"point": "saddle 1", "what": "Between the two ends of its descents, Ge2–O11 forms and Ge2–Ge3 breaks.", "unstable_mode_per_cm": "136i", "that_mode_mostly_changes": ["Ge2–Ge3"], "free_energy_at_25_C_kJ_per_mol": {"ωB97M-V": 178.0, "PBE0-D3(BJ)": 179.2, "r²SCAN-D4": 177.0, "LC-ωPBE-D3(BJ)": 190.3, "ωB97M-V in C-PCM": 190.7}, "energy_without_thermal_terms_by_ωB97M-V_kJ_per_mol": 123.9, "centre": "Ge2", "centre's_charge": 0.62, "centre's_neighbours": [{"atoms": "Ge2–Ge3", "group": "GeH₃, which leaves", "length_ang": 3.507, "bond_order": 0.07, "charge": -0.38}, {"atoms": "Ge2–Ge1", "group": "GeH₃", "length_ang": 2.433, "bond_order": 0.98, "charge": 0.29, "angle_from_the_leaving_atom": 77}, {"atoms": "Ge2–O11", "group": "OH₂", "length_ang": 1.965, "bond_order": 0.54, "charge": -0.68, "hydrogen_bonds_accepted": 0, "angle_from_the_leaving_atom": 167}, {"atoms": "Ge2–H16", "group": "H", "length_ang": 1.529, "bond_order": 0.95, "charge": -0.07, "angle_from_the_leaving_atom": 72}, {"atoms": "Ge2–H17", "group": "H", "length_ang": 1.532, "bond_order": 0.96, "charge": -0.06, "angle_from_the_leaving_atom": 93}]}, {"point": "intermediate 1", "what": "an intermediate with the bond broken and a new group on the centre", "molecules": "H₃PO₄ + Ge₂H₇O⁺ + GeH₃⁻ + 3 H₂O", "free_energy_at_25_C_kJ_per_mol": {"ωB97M-V": 160.5, "PBE0-D3(BJ)": 157.6, "r²SCAN-D4": 154.7, "LC-ωPBE-D3(BJ)": 171.0, "ωB97M-V in C-PCM": 172.9}, "energy_without_thermal_terms_by_ωB97M-V_kJ_per_mol": 119.3, "centre": "Ge2", "centre's_charge": 0.66, "centre's_neighbours": [{"atoms": "Ge2–Ge3", "group": "GeH₃, which leaves", "length_ang": 4.316, "bond_order": 0, "charge": -0.28}, {"atoms": "Ge2–Ge1", "group": "GeH₃", "length_ang": 2.435, "bond_order": 0.98, "charge": 0.3, "angle_from_the_leaving_atom": 139}, {"atoms": "Ge2–O10", "group": "OH₂", "length_ang": 1.908, "bond_order": 0.6, "charge": -0.69, "hydrogen_bonds_accepted": 0, "angle_from_the_leaving_atom": 42}, {"atoms": "Ge2–H16", "group": "H", "length_ang": 1.536, "bond_order": 0.95, "charge": -0.08, "angle_from_the_leaving_atom": 67}, {"atoms": "Ge2–H17", "group": "H", "length_ang": 1.535, "bond_order": 0.95, "charge": -0.07, "angle_from_the_leaving_atom": 95}], "imaginary_modes_counted_as_real_per_cm": ["51i"]}, {"point": "saddle 2", "what": "Between the two ends of its descents, H27 moves from O10 to Ge3.", "unstable_mode_per_cm": "740i", "that_mode_mostly_changes": ["O10–H27", "Ge3–H27"], "free_energy_at_25_C_kJ_per_mol": {"ωB97M-V": 157.7, "PBE0-D3(BJ)": 153.1, "r²SCAN-D4": 148.1, "LC-ωPBE-D3(BJ)": 163.9, "ωB97M-V in C-PCM": 164.7}, "energy_without_thermal_terms_by_ωB97M-V_kJ_per_mol": 122.8, "note": "By ωB97M-V, with the thermal terms, it lies under a neighbouring minimum, and so is no barrier from that side.", "centre": "Ge2", "centre's_charge": 0.67, "centre's_neighbours": [{"atoms": "Ge2–Ge3", "group": "GeH₃, which leaves", "length_ang": 4.221, "bond_order": 0, "charge": -0.17}, {"atoms": "Ge2–Ge1", "group": "GeH₃", "length_ang": 2.441, "bond_order": 0.97, "charge": 0.27, "angle_from_the_leaving_atom": 75}, {"atoms": "Ge2–O10", "group": "OH₂", "length_ang": 1.888, "bond_order": 0.63, "charge": -0.72, "hydrogen_bonds_accepted": 0, "angle_from_the_leaving_atom": 42}, {"atoms": "Ge2–H16", "group": "H", "length_ang": 1.535, "bond_order": 0.96, "charge": -0.07, "angle_from_the_leaving_atom": 140}, {"atoms": "Ge2–H17", "group": "H", "length_ang": 1.536, "bond_order": 0.95, "charge": -0.08, "angle_from_the_leaving_atom": 95}], "other_changing_bonds": [{"atoms": "Ge3–H27", "length_ang": 1.925, "bond_order": 0.45}, {"atoms": "O10–H27", "length_ang": 1.169, "bond_order": 0.46}], "other_imaginary_modes_counted_as_real_per_cm": ["53i", "10i"]}, {"point": "the products' complex", "molecules": "H₃PO₄ + Ge₂H₆O + GeH₄ + 3 H₂O", "free_energy_at_25_C_kJ_per_mol": {"ωB97M-V": 44.7, "PBE0-D3(BJ)": 53.6, "r²SCAN-D4": 47.9, "LC-ωPBE-D3(BJ)": 43.8, "ωB97M-V in C-PCM": 62.2}, "energy_without_thermal_terms_by_ωB97M-V_kJ_per_mol": -1.2, "centre": "Ge2", "centre's_charge": 0.69, "centre's_neighbours": [{"atoms": "Ge2–Ge3", "group": "GeH₄, which leaves", "length_ang": 5.534, "bond_order": 0, "charge": 0.39}, {"atoms": "Ge2–Ge1", "group": "GeH₃", "length_ang": 2.436, "bond_order": 0.97, "charge": 0.27}, {"atoms": "Ge2–O4", "group": "OH", "length_ang": 1.865, "bond_order": 0.67, "charge": -0.78, "hydrogen_bonds_accepted": 2}, {"atoms": "Ge2–H16", "group": "H", "length_ang": 1.54, "bond_order": 0.95, "charge": -0.09}, {"atoms": "Ge2–H17", "group": "H", "length_ang": 1.536, "bond_order": 0.95, "charge": -0.09}]}], "barrier": {"at_25_C_kJ_per_mol": {"ωB97M-V": 178.0, "PBE0-D3(BJ)": 179.2, "r²SCAN-D4": 177.0, "LC-ωPBE-D3(BJ)": 190.3, "ωB97M-V in C-PCM": 190.7}, "range_over_the_methods_kJ_per_mol": 13.7, "that_range_as_percent_of_ωB97M-V's_barrier": 8, "by_ωB97M-V_it_runs": "from the separate reactants to saddle 1", "its_parts_by_ωB97M-V_kJ_per_mol": {"energy_in_a_vacuum": 131.7, "the_continuum": -7.8, "zero_point_energy": -1.3, "thermal_enthalpy": 0.1, "minus_T_times_entropy": 55.4}, "the_same_rise_by_the_structures'_B3LYP-D4_kJ_per_mol": 185.1}, "rates": [{"celsius": 25, "barrier_by_ωB97M-V_kJ_per_mol": 178.0, "log10_of_the_rate_per_second_with_1_mol_per_L_of_etchant": {"ωB97M-V": -18.4, "PBE0-D3(BJ)": -18.6, "r²SCAN-D4": -18.2, "LC-ωPBE-D3(BJ)": -20.5, "ωB97M-V in C-PCM": -20.6}, "log10_of_the_dilute_rate_constant_from_the_separate_reactants_by_ωB97M-V_L_per_mol_s": -18.4}, {"celsius": 80, "barrier_by_ωB97M-V_kJ_per_mol": 188.8, "log10_of_the_rate_per_second_with_1_mol_per_L_of_etchant": {"ωB97M-V": -15.1, "PBE0-D3(BJ)": -15.2, "r²SCAN-D4": -14.9, "LC-ωPBE-D3(BJ)": -16.9, "ωB97M-V in C-PCM": -16.9}}, {"celsius": 160, "barrier_by_ωB97M-V_kJ_per_mol": 204.6, "log10_of_the_rate_per_second_with_1_mol_per_L_of_etchant": {"ωB97M-V": -11.7, "PBE0-D3(BJ)": -11.9, "r²SCAN-D4": -11.6, "LC-ωPBE-D3(BJ)": -13.2, "ωB97M-V in C-PCM": -13.2}}], "net_reaction": {"about": "That bond's reaction with the neutral reagent, between separate molecules in the continuum with no explicit water, each at 1 mol/L but for water, which is pure. Against eight measured equilibria, ωB97M-V's net reactions are 28 kJ/mol (109%) too favourable for the four in which HF replaces a borate's OH, and 6 (47%) off on average for the rest.", "smiles": "O + [GeH3][GeH2][GeH3] >> [GeH4] + [OH][GeH2][GeH3]", "free_energy_at_25_C_kJ_per_mol": {"ωB97M-V": 8.3, "PBE0-D3(BJ)": 20.3, "r²SCAN-D4": 10.3, "LC-ωPBE-D3(BJ)": 12.8, "CCSD(T)": 15.0, "ωB97M-V in C-PCM": 9.5}, "energy_without_thermal_terms_by_ωB97M-V_kJ_per_mol": 27.6}, "other_saddles_or_held_points": {"about": "These are the structures' own B3LYP-D4 energies, with no thermal terms, above the reactants' complex. None is on the paths above.", "list": [{"between": ["the products' complex", "an intermediate with the bond broken and a new group on the centre"], "is_a_saddle": true, "energy_kJ_per_mol": 146.6, "changing_bonds_ang": ["O–H 1.05", "O–H 1.16", "O–H 1.25"]}, {"between": ["the reactants' complex", "a side reaction's product"], "is_a_saddle": true, "energy_kJ_per_mol": 150.3, "changing_bonds_ang": ["Ge–Ge 3.39", "Ge–O 2.00", "Ge–H 2.89", "Ge–H 1.60"]}, {"between": ["the reactants' complex", "an intermediate with the bond broken and a new group on the centre"], "is_a_saddle": false, "energy_kJ_per_mol": 165.8, "changing_bonds_ang": ["Ge–Ge 4.00"]}]}, "starts_in_the_search": 8271, "series": ["Ge–GeH₃, with H or GeH₃ on the centre, in which what changes is the number of GeH₃ groups on the centre", "Ge(GeH₃)–GeH₃, with H or OH on the centre, in which what changes is the number of OH groups on the centre", "Ge(GeH₃)–GeH₃, with H or F on the centre, in which what changes is the number of F groups on the centre", "MH₂ with two M′H₃ groups, one of which leaves, in which what changes is the elements M and M′", "GeH₂(GeH₃)–GeH₃ with each etchant"], "structures_ang": {"the separate cluster": ["Ge 0.078 -1.775 1.013", "Ge -0.942 0.286 0.205", "Ge 0.616 1.564 -1.163", "H 1.325 -1.458 1.865", "H -0.905 -2.591 1.881", "H 0.518 -2.656 -0.175", "H -2.202 -0.053 -0.624", "H -1.400 1.145 1.406", "H -0.028 2.865 -1.689", "H 1.074 0.728 -2.376", "H 1.867 1.945 -0.344"], "the reactants' complex": ["Ge -2.218 -1.919 -0.886", "Ge -0.022 -2.572 -0.058", "Ge 1.725 -2.223 -1.717", "O 2.769 -0.019 1.083", "O 0.163 2.435 2.368", "P -0.476 1.732 1.132", "O -1.410 0.554 1.665", "O 0.509 1.226 0.131", "O -1.481 2.801 0.622", "O 2.213 1.299 3.378", "O -2.484 2.383 -1.681", "O -0.106 1.424 -2.534", "H -2.654 -2.878 -2.015", "H -3.276 -1.989 0.236", "H -2.203 -0.488 -1.450", "H 0.306 -1.794 1.240", "H -0.060 -4.069 0.330", "H 3.109 -2.629 -1.167", "H 1.431 -3.090 -2.960", "H 1.791 -0.750 -2.162", "H 1.966 0.367 0.659", "H 2.573 -0.965 1.156", "H 0.975 1.967 2.800", "H -0.969 -0.314 1.721", "H 0.186 1.292 -1.601", "H 1.977 0.680 4.087", "H 2.509 0.732 2.615", "H -3.132 1.661 -1.643", "H -1.688 1.990 -2.131", "H -1.926 2.620 -0.295", "H -0.100 0.537 -2.923"], "saddle 1": ["Ge -1.489 -1.567 -1.983", "Ge 0.284 0.099 -1.936", "Ge 2.002 -2.908 -1.384", "O 1.674 0.682 2.297", "O -1.532 -0.362 1.907", "P -1.766 1.123 1.485", "O -0.419 1.902 1.635", "O -2.783 1.682 2.562", "O -2.391 1.324 0.150", "O 0.640 -1.684 1.432", "O -0.780 1.748 -1.819", "O 0.455 3.597 -0.481", "H -2.746 -0.877 -2.548", "H -1.067 -2.712 -2.916", "H -1.765 -2.091 -0.570", "H 1.166 0.279 -0.700", "H 1.028 0.392 -3.243", "H 1.652 -4.276 -2.126", "H 3.565 -3.199 -1.231", "H 2.165 -2.070 -2.740", "H 1.825 0.654 3.256", "H 1.458 -0.247 2.032", "H -0.695 -0.865 1.619", "H 0.439 1.399 1.962", "H -2.500 1.600 3.489", "H 0.965 -2.029 0.543", "H 0.680 -2.447 2.031", "H -0.232 2.516 -1.441", "H -1.496 1.610 -1.109", "H 1.424 3.585 -0.534", "H 0.237 3.143 0.361"], "intermediate 1": ["Ge -3.338 1.832 -0.025", "Ge -2.661 0.005 -1.484", "Ge 0.081 -3.328 -1.496", "O 1.546 3.827 2.374", "O 1.684 0.064 2.096", "P 0.284 0.560 1.597", "O 0.447 1.113 0.134", "O -0.790 -0.471 1.723", "O -0.064 1.804 2.469", "O -2.066 -1.358 -0.290", "O 2.840 -1.648 0.571", "O 1.881 -0.229 -1.606", "H -4.494 2.583 -0.709", "H -3.817 1.238 1.309", "H -2.158 2.785 0.207", "H -1.451 0.239 -2.401", "H -3.786 -0.735 -2.222", "H 1.250 -3.794 -0.516", "H 1.043 -2.631 -2.569", "H -0.060 -4.701 -2.278", "H 1.604 4.182 1.471", "H 2.455 3.571 2.598", "H 2.131 -0.668 1.532", "H 0.965 0.565 -0.536", "H 2.360 0.299 -2.265", "H -1.566 -0.993 0.531", "H -1.408 -2.074 -0.725", "H 2.689 -1.173 -0.277", "H 2.343 -2.479 0.461", "H 0.584 2.588 2.421", "H 1.471 -0.971 -2.096"], "saddle 2": ["Ge -1.326 0.637 -2.696", "Ge -2.945 0.374 -0.887", "Ge -1.006 -3.362 -1.211", "O 0.963 4.496 1.399", "O 1.561 0.966 2.563", "P 0.242 0.989 1.711", "O 0.643 1.012 0.188", "O -0.696 -0.120 2.052", "O -0.405 2.381 1.978", "O -2.363 -1.005 0.263", "O 3.063 -1.055 1.994", "O 1.983 -1.126 -0.556", "H -0.748 2.063 -2.660", "H -0.193 -0.388 -2.550", "H -2.047 0.417 -4.039", "H -3.063 1.560 0.081", "H -4.324 -0.149 -1.318", "H -1.128 -4.872 -0.763", "H 0.580 -3.298 -1.306", "H -1.298 -3.535 -2.754", "H 1.230 4.493 0.465", "H 1.797 4.530 1.895", "H 2.165 0.156 2.400", "H 1.129 0.195 -0.146", "H 2.592 -0.999 -1.302", "H -1.708 -0.675 0.963", "H -1.862 -1.916 -0.273", "H 2.841 -1.854 2.497", "H 2.751 -1.228 1.074", "H 0.154 3.201 1.747", "H 1.418 -1.887 -0.809"], "the products' complex": ["Ge -3.207 2.188 0.300", "Ge -2.121 0.306 1.401", "Ge 3.283 1.389 1.906", "O -0.286 0.632 1.321", "O 0.864 1.507 -3.357", "P 0.543 0.796 -2.100", "O 0.462 1.804 -0.893", "O -0.842 0.056 -2.075", "O 1.648 -0.287 -1.784", "O -0.343 -3.534 -0.267", "O 1.240 -1.440 0.537", "O -1.011 -2.432 -2.642", "H -3.059 2.080 -1.226", "H -2.543 3.489 0.789", "H -4.702 2.210 0.670", "H -2.427 0.169 2.904", "H -2.232 -1.047 0.682", "H 3.117 -0.013 2.520", "H 4.550 2.048 2.482", "H 2.058 2.250 2.259", "H -0.364 -2.733 -3.299", "H 0.036 1.156 2.073", "H 3.413 1.272 0.380", "H 0.179 1.390 -0.015", "H -0.865 -0.932 -2.349", "H 0.221 -2.821 0.117", "H -1.121 -3.578 0.311", "H 1.543 -0.768 -0.901", "H 0.708 -0.713 0.956", "H -0.769 -2.895 -1.795", "H 2.026 -1.548 1.095"]}, "run_times": ["search by a learned potential (OrbMol-v2) plus a model of solvation (31 atoms): 991 s on 32 vCPUs (AMD EPYC).", "convergence of saddles, with the descents to their ends, by B3LYP-D4 in C-PCM water, in PySCF, 5 runs (31 atoms): 908 to 3,706 s each on 16 vCPUs (AMD EPYC).", "relaxation of the lowest candidates by B3LYP-D4 in C-PCM water, in PySCF, 3 runs (31 atoms): 919 to 1,184 s each on 16 vCPUs (AMD EPYC).", "vibrations by B3LYP-D4 in C-PCM water, in PySCF, 5 runs (31 atoms): 1,002 to 1,395 s each on 32 vCPUs (AMD EPYC).", "def2-TZVPD single points in PySCF, in four functionals in SMD water, and in ωB97M-V also in C-PCM and a vacuum, 8 runs (31 atoms): 933 to 1,384 s each on 8 vCPUs (AMD EPYC, Intel Xeon).", "search by a learned potential (OrbMol-v2) plus a model of solvation, 2 runs (11 to 20 atoms): 83 to 636 s each on 16 vCPUs (AMD EPYC, Intel Xeon).", "relaxation of the lowest candidates by B3LYP-D4 in C-PCM water, in PySCF, 4 runs (3 to 11 atoms): 17 to 58 s each on 4 vCPUs (AMD EPYC).", "vibrations by B3LYP-D4 in C-PCM water, in PySCF, 4 runs (3 to 11 atoms): 7 to 227 s each on 4 vCPUs (AMD EPYC).", "relaxation of the lowest candidates by B3LYP-D4 in C-PCM water, in PySCF (20 atoms): 182 s on 8 vCPUs (AMD EPYC).", "vibrations by B3LYP-D4 in C-PCM water, in PySCF (20 atoms): 343 s on 16 vCPUs (AMD EPYC).", "search by a learned potential (OrbMol-v2) plus a model of solvation, 3 runs (3 to 9 atoms): 10 to 26 s each on 4 vCPUs (AMD EPYC).", "def2-TZVPD single points in PySCF, in four functionals in SMD water, and in ωB97M-V also in C-PCM and a vacuum, 5 runs (3 to 20 atoms): 18 to 464 s each on 4 vCPUs (AMD EPYC, Intel Xeon)."]}